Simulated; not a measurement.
{"formula": "NaBaTbWO6", "space_group": "F-43m", "property": "refractive index and optical absorption", "method": {"name": "r²SCAN by independent particles, moved to HSE06's gap, without excitons, local fields, phonons or spin–orbit coupling", "program": "our DFT code", "known_error": "We have no test with 4f electrons held in the core, and in our tests on 54 other crystals with direct gaps over 1.2 eV, it missed the refractive index measured below the gap by 3% on average."}, "notes": ["If p, d or f levels of W form a band edge, spin–orbit coupling mixes them, which can brighten a weak or forbidden transition, though not one that parity forbids. The 4f electrons of Tb are held in the core, so every transition from or to them is missing, and the real crystal can absorb light below these onsets.", "The onsets share the error of HSE06's gap. In our tests on 25 oxides of early transition metals to which it gave 2 to 4 eV, HSE06 missed the measured gap, mostly an edge of absorption, by 0.4 eV on average, and was usually too wide.", "The remaining notes are on the crystal's structure and ground state.", "Tb is calculated as trivalent, with its 4f electrons held in the core, so their moment and levels are left out. Its PAW file is pslibrary's, regenerated with an added f projector that was set by agreement with VASP.", "Tb's filled 4f level can really lie above the anions' bands, and narrow the gap greatly.", "The gap in r²SCAN is usually too narrow, unless a real 4f level lies inside it.", "The ground state's values with spin–orbit coupling are our DFT code's without it, plus the changes that VASP finds in r²SCAN, since our DFT code can't add it with our PAW files that hold 4f electrons in the core."], "caution": "Some of these results are doubtful; see the notes after them.", "structure": {"cell": {"a": 8.328}, "sites": [["Na", "4a", 0, 0, 0], ["Ba", "4b", 0.5, 0.5, 0.5], ["Tb", "4c", 0.25, 0.25, 0.25], ["W", "4d", 0.75, 0.75, 0.75], ["O", "24g", 0.5193, 0.25, 0.25]], "relaxed_in": "r²SCAN", "starting_structure": "a calculated one from the Materials Project"}, "values": {"refractive_index_at_long_wavelengths": 2.04, "electronic_permittivity": 4.16, "refractive_index_at_589_nm": 2.1, "abbe_number": 24, "onset_of_direct_absorption_at_1_per_μm_eV": 4.36, "onset_above_band_gap_eV": 0.45, "onset_of_direct_absorption_at_10_per_μm_eV": 4.52, "direct_absorption_at_589_nm_per_μm": 0, "efficiency_of_an_ideal_solar_cell_0.5_μm_thick_by_direct_absorption_percent": 0.0}, "ground_state": {"method": "r²SCAN", "program": "our DFT code", "energy_above_hull_meV_per_atom": 41, "magnetic_order_without_4f_moments": "none"}, "notes_on_the_results": {"notes": ["Every transition is moved up by 0.97 eV, which makes the least direct gap 3.94 eV, as in HSE06. The band gap in HSE06 is 3.91 eV, and without phonons nothing is absorbed between the two.", "The transition across r²SCAN's least direct gap, at X, is forbidden or nearly so: its Kane energy 2|p|²/m is under 0.01 eV. The first transition at that point whose mean Kane energy is 1 eV or more lies 0.61 eV higher.", "Direct absorption that is under 1 per μm, but can still matter in a thick piece, begins at the least direct gap of 3.94 eV.", "Up to 11 eV, the mean ε₂, smoothed by 0.1 eV, has peaks of 7.5 at 5.9 eV, 1.2 at 7.5 eV, 3.5 at 8.3 eV and 5.0 at 10.0 eV.", "Spin–orbit coupling, which is left out, narrows the least direct gap by an estimated 0.06 eV, and may move the onsets by as much."]}, "run_times": {"this_property": ["Our DFT code, HSE06 single point (10 atoms, 4×4×4 k-mesh): 12 s on 16 vCPUs (AMD EPYC).", "Our DFT code, r²SCAN single point with independent-particle optics (10 atoms, 5×5×5 k-mesh, 87 bands, k·p interpolation between the k-points): 35 s on 4 vCPUs (Intel Xeon).", "Our DFT code, r²SCAN single point with independent-particle optics (10 atoms, 5×5×5 k-mesh, 1 k-point for the optics, 32 empty bands): 13 s on 4 vCPUs (Intel Xeon).", "Together these used 6.4 vCPU-minutes."]}}